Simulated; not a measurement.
{"formula": "Eu3Fe5O12", "space_group": "Ia-3d", "property": "the elastic constants, and the bulk, shear and Young's moduli", "method": {"name": "small strains, starting from the crystal as relaxed in PBE+U (U = 3.5 eV on Fe)", "program": "our DFT code", "run_in": "PBE+U", "as_run": ["Our DFT code strained the relaxed crystal, in PBE+U."], "in_general": "The cell is strained slightly along each independent direction, its atoms are relaxed, and the elastic constants are read from the stresses, in the ground state's own method and magnetic order. The moduli are Hill's means for a dense polycrystal at 0 K. They say how a perfect crystal gives at first, and nothing of when it yields or breaks. Our DFT code, VASP or ABINIT gives the forces and stresses, and our own scripts fit the constants to them. Outside our DFT code they also relax the atoms, and they correct VASP's stress for its cutoff."}, "notes": ["Our DFT code strained the relaxed crystal, in PBE+U."], "structure": {"cell": {"a": 12.632}, "sites": [["Eu", "24c", 0.125, 0, 0.25], ["Fe", "16a", 0, 0, 0], ["Fe", "24d", 0.375, 0, 0.25], ["O", "96h", 0.0276, 0.054, 0.6498]], "relaxed_in": "PBE+U (U = 3.5 eV on Fe)", "starting_structure": "a measured one from the Crystallography Open Database"}, "values": {"bulk_modulus_in_GPa": 132, "shear_modulus_in_GPa": 64, "Young's_modulus_in_GPa": 165}, "notes_on_the_results": {"notes": ["Elastic constants in GPa (atoms relaxed under strains of about 1%): C₁₁ = 222, C₁₂ = 86.8, C₄₄ = 61.3.", "A polycrystal, by Hill's mean: bulk modulus 132 GPa, shear modulus 63.7 GPa, Young's modulus 165 GPa, Poisson's ratio 0.29."]}, "run_times": {"this_calculation": ["Our DFT code, PBE+U relaxation in a fixed cell for the elastic constants, 3 runs (80 atoms, 7×7×7 k-mesh, spin-polarised): from 3.9 min (1 step) to 53 min (6 steps) on 32 vCPUs (AMD EPYC), summing to 92 min."]}}